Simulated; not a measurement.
{"formula": "Ti2Ni9Ir", "space_group": "C2/m", "property": "electric field gradients and quadrupole couplings", "method": {"name": "r²SCAN", "program": "our DFT code", "known_error": "These runs use our DFT code's usual PAW data, as the ground state did."}, "notes": ["The gradients are for atoms at rest. Vzz is the tensor's principal value of largest size. A coupling is the size of eQVzz/h, for the isotope's tabulated quadrupole moment Q (Stone, IAEA, INDC(NDS)-0833, 2021). A site's number counts its element's sites in the structure's order.", "Spin–orbit coupling is left out, which can move the gradients at and beside Ir. In our tests it moved some heavy elements' by next to nothing, and Bi's in Bi₂Se₃ by over half.", "The gradients are those of the magnetic state, whose order, uneven filling of the orbitals or slight distortion can give a site a gradient or an asymmetry that the structure's symmetry forbids. Where it makes a site's atoms differ, the largest is given. An NQR line leaves out the hyperfine field of that order, which would split it."], "caution": "Some of these results are doubtful; see the notes after them.", "structure": {"cell": {"a": 10.721, "b": 3.593, "c": 7.987, "beta": 116.65}, "sites": [["Ti", "4i", 0.4154, 0, 0.7531], ["Ni", "2a", 0, 0, 0], ["Ni", "4i", 0.0863, 0, 0.7567], ["Ni", "4i", 0.1688, 0, 0.504], ["Ni", "4i", 0.2496, 0, 0.2476], ["Ni", "4i", 0.3298, 0, -0.0004], ["Ir", "2d", 0, 0.5, 0.5]], "relaxed_in": "r²SCAN", "starting_structure": "a calculated one from the Alexandria database"}, "values": {"sites": {"Ti": {"Vzz_1e21_V_per_m2": -0.31, "asymmetry": 0.57, "isotope": "49Ti", "quadrupole_coupling_size_MHz": 1.88, "highest_NQR_line_MHz": 0.389}, "Ni1": {"Vzz_1e21_V_per_m2": -3.19, "asymmetry": 0.14, "isotope": "61Ni", "quadrupole_coupling_size_MHz": 12.5, "highest_NQR_line_MHz": 6.26}, "Ni2": {"Vzz_1e21_V_per_m2": 1.04, "asymmetry": 0.95, "isotope": "61Ni", "quadrupole_coupling_size_MHz": 4.08, "highest_NQR_line_MHz": 2.33}, "Ni3": {"Vzz_1e21_V_per_m2": 1.81, "asymmetry": 0.19, "isotope": "61Ni", "quadrupole_coupling_size_MHz": 7.1, "highest_NQR_line_MHz": 3.57}, "Ni4": {"Vzz_1e21_V_per_m2": -1.66, "asymmetry": 0.45, "isotope": "61Ni", "quadrupole_coupling_size_MHz": 6.49, "highest_NQR_line_MHz": 3.35}, "Ni5": {"Vzz_1e21_V_per_m2": -0.64, "asymmetry": 0.91, "isotope": "61Ni", "quadrupole_coupling_size_MHz": 2.53, "highest_NQR_line_MHz": 1.42}, "Ir": {"Vzz_1e21_V_per_m2": 11.1, "asymmetry": 0.15, "Vzz_axis": "towards a neighbouring Ti", "isotope": "191Ir", "quadrupole_coupling_size_MHz": 218, "highest_NQR_line_MHz": 110}}}, "ground_state": {"method": "r²SCAN", "program": "our DFT code", "energy_above_hull_meV_per_atom": 54, "magnetic_order": "ferromagnetic", "kind_of_order_is_decided_in_this_method": false}, "notes_on_the_results": {"notes": ["By Löwdin's projections in our DFT code, Ir's d orbitals hold 8.08 electrons, and dxy + dx²−y² − (dxz + dyz)/2 − dz² is −0.04, with z along the axis of Vzz. These counts move charge from anions to cations, so they compare only between sites with like neighbours, and to about 0.03 electron. A positive imbalance makes Vzz more positive, but uneven p orbitals, which aren't counted, often outweigh it.", "The gradient at Ir is less sure than the known error says.", "The gradient at Ni1, Ni2, Ni3, Ni4 and Ni5 is less sure than the known error says. In our repeats of gradients over 0.3 × 10²¹ V/m² that passed our other checks, our DFT code's and VASP's sizes differed by over a quarter at 17 of 48 sites of Ni, against 4% of the sites of most other elements.", "At Ti, Ni1, Ni2, Ni3, Ni4 and Ni5, a coarser mesh of k-points may change the gradient by up to a quarter, or by 0.04 × 10²¹ V/m² where it is small.", "Where the asymmetry is near 1, Vzz's sign and axis say little.", "The remaining notes are on the crystal's structure and ground state.", "The magnetic order is undecided, since the lowest states are too close to rank with confidence. DFT often gives a metal weak moments that the real one lacks, so this one's may not be real."]}, "run_times": {"this_property": ["Our DFT code, r²SCAN single point with electric field gradients (12 atoms, 1,470 k-points, spin-polarised): 3.6 min on 16 vCPUs (Intel Xeon).", "Our DFT code, r²SCAN single point with electric field gradients on a coarser k-mesh as a check (12 atoms, 735 k-points, spin-polarised): 2.0 min on 16 vCPUs (Intel Xeon).", "Our DFT code, r²SCAN single point (12 atoms, 735 k-points, spin-polarised): 2.1 min on 16 vCPUs (AMD EPYC).", "Together these used 2.1 vCPU-hours."]}}